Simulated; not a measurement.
{"title": "The residual resistivity of Rh (fcc) with W on sites of Rh, 2.9 for each 100 of all its sites", "composition, at.%": {"Rh": 97.1, "W": 2.9}, "the perfect crystal": "Rh (fcc), Fm-3m (225)", "series": ["The residual resistivity of Rh (fcc) with W on sites of Rh", "The residual resistivity of Rh (fcc) with defects, about 3 for each 100 of all the crystal's sites", "The residual resistivity of metals with W on sites of the host, about 3 for each 100 of all the crystal's sites"], "method": "The Kubo–Greenwood formula, summed by our own script on the levels and velocities of plane-wave PAW DFT in VASP 6.6.1, in r²SCAN, PBEsol and LDA, all on structures that PBEsol relaxed at 400 eV on 2×2×2 k-points. Each method has one self-consistent run on each cell, on 8 other inequivalent k-points, at 400 eV, with a Gaussian smearing of 0.1 eV and the PBE PAW datasets Rh and W. The runs have no spin, and no moments were tried. A periodic cell conducts perfectly by itself, so each one's conductivity, as a mean over directions, was summed with an added scattering rate η of 0.1 to 0.5 eV (a Lorentzian's half width), and fitted to 1/(ρ + aη) + cη. The result is the cells' mean ρ, and the extrapolation is our own. The atoms are at rest, so it leaves out phonons, as well as grain boundaries, surfaces, spin–orbit coupling and localisation beyond the cell.", "structures found by": "Three supercells of different shapes each had 208 Rh sites. In each, 6 random Rh atoms were replaced by W. Each cell was shaken and relaxed on the learned potential PET-MAD, and PBEsol then relaxed its atoms and its cell. The disorder is frozen in, and wasn't annealed. We didn't calculate whether the crystal would hold so much, or would hold it in this form, so a real film may instead have other defects, clusters or a second phase.", "our tests": "We compared about 680 of our results with about 3 defects for each 100 sites, in PBEsol, with the dilute limit by another method and program, which they needn't match exactly. In hosts with ample carriers, about 530 defects with no spin gave a median of 0.99 times that limit, with four fifths between 0.78 and 1.22 times, and all between 0.3 and 2.5. Another 70 weak scatterers, whose limit is under 5 µΩ·cm, gave 0.8 to 2.3 times, and 34 that were run with spin 0.2 to 1.9. In semimetals and other hosts with few carriers, 46 gave 0.1 to 3.3 times. That leaves out the cases that we call unresolved and ten whose guests lay in another place, and no larger amount was compared. The functionals share these errors, so their spread is no bound on them.", "lab check": "This method narrowly passed its lab check on crystals. r²SCAN (or PBEsol, for three with moments) was off by a factor of 1.32 on average, where our limit for passing is 1.35, against the measured residual resistivities of 21 crystals with 2 to 26% of vacancies or solutes. It gave 0.6 to 1.3 times the measured value, but 3.5 times for one nitride whose perfect crystal is unstable. It put in the right order all ten pairs that differ only in amount, and whose measured values differ by over 20%. None had interstitials or exchanged atoms, and none was of NiAl, TiN, Ru, Mo, Rh or Ir.", "results": {"r²SCAN": {"the residual resistivity, in µΩ·cm": 7.1, "the same from each cell alone, µΩ·cm": [6.7, 6.9, 7.6], "the same from η of 0.2 to 0.6 eV, µΩ·cm": 7.7, "the same for the perfect crystal, which should give zero, µΩ·cm": 0.3, "states at the Fermi level, per eV and atom": 1.1, "the perfect crystal's states there": 1.1}, "PBEsol": {"the residual resistivity, in µΩ·cm": 6.8, "the same from each cell alone, µΩ·cm": [6.5, 6.7, 7.3], "the same from η of 0.2 to 0.6 eV, µΩ·cm": 7.5, "the same for the perfect crystal, which should give zero, µΩ·cm": 0.3, "states at the Fermi level, per eV and atom": 1.2, "the perfect crystal's states there": 1.2}, "LDA": {"the residual resistivity, in µΩ·cm": 6.8, "the same from each cell alone, µΩ·cm": [6.5, 6.6, 7.2], "the same from η of 0.2 to 0.6 eV, µΩ·cm": 7.5, "the same for the perfect crystal, which should give zero, µΩ·cm": 0.3, "states at the Fermi level, per eV and atom": 1.2, "the perfect crystal's states there": 1.2}}, "the methods' range, as % of their mean": 4, "the resistivity over the number of defects for each 100 of all the sites, µΩ·cm": {"r²SCAN": 2.5, "PBEsol": 2.4, "LDA": 2.4}, "each element's rough share of the states at the Fermi level within the atoms' spheres, in r²SCAN, %": {"Rh": 99, "W": 1}, "the relaxed cells, in PBEsol": {"density, g/cm³": 12.9, "the perfect crystal's density, g/cm³": 12.7, "swelling over the perfect crystal with as many sites, % by volume (unsure by 0.5 points or more)": 0.4, "the largest principal strain of any cell against the perfect crystal, at equal volumes, % (unsure by up to 2 points)": 0.1, "rms move of the atoms from their sites, Å": 0.02, "shortest and typical distance from an atom of the first element to the nearest of the second, Å": {"W–W": [2.84, 4.17], "W–Rh": [2.57, 2.63], "Rh–Rh": [2.63, 2.65]}}, "the first cell": {"vectors, Å": [[3.782, -9.447, 9.452], [3.779, -7.563, -11.347], [13.225, 5.667, 0.003]], "atoms, Å": [["Rh", 16.98, -3.79, -9.44], ["Rh", 17.0, -5.68, -7.58], ["Rh", 17.0, -7.56, -5.68], ["Rh", 15.12, -11.34, -3.78], ["Rh", 17.01, -9.45, -3.78], ["Rh", 18.89, -7.57, -3.78], ["Rh", 15.14, -13.22, -1.9], ["Rh", 17.02, -11.34, -1.89], ["Rh", 18.9, -9.46, -1.88], ["Rh", 11.34, -5.66, -9.45], ["Rh", 13.23, -3.79, -9.46], ["Rh", 15.12, -1.9, -9.45], ["Rh", 9.45, -9.45, -7.57], ["Rh", 11.35, -7.56, -7.55], ["Rh", 13.23, -5.67, -7.57], ["Rh", 15.12, -3.81, -7.58], ["Rh", 9.45, -11.34, -5.68], ["Rh", 11.36, -9.45, -5.66], ["Rh", 13.23, -7.56, -5.67], ["Rh", 15.12, -5.67, -5.67], ["Rh", 16.99, -3.79, -5.65], ["Rh", 9.45, -13.23, -3.79], ["Rh", 11.32, -11.33, -3.78], ["Rh", 13.23, -9.46, -3.78], ["Rh", 15.11, -7.57, -3.79], ["Rh", 17.01, -5.68, -3.78], ["Rh", 9.44, -15.12, -1.89], ["Rh", 11.34, -13.22, -1.9], ["Rh", 13.23, -11.35, -1.89], ["Rh", 15.11, -9.45, -1.9], ["Rh", 17.0, -7.57, -1.89], ["Rh", 15.1, -11.31, 0.01], ["Rh", 17.01, -9.45, 0.0], ["Rh", 18.89, -7.56, 0.01], ["Rh", 5.72, -7.56, -9.47], ["Rh", 7.55, -5.67, -9.45], ["Rh", 9.46, -3.78, -9.45], ["Rh", 5.66, -9.45, -7.57], ["Rh", 7.56, -7.58, -7.57], ["Rh", 9.45, -5.67, -7.56], ["Rh", 11.34, -3.78, -7.57], ["Rh", 13.23, -1.89, -7.56], ["Rh", 15.11, -0.01, -7.56], ["Rh", 5.69, -11.35, -5.66], ["Rh", 7.56, -9.45, -5.67], ["Rh", 9.45, -7.57, -5.68], ["Rh", 11.32, -5.68, -5.66], ["Rh", 13.23, -3.78, -5.68], ["Rh", 15.11, -1.87, -5.64], ["Rh", 7.56, -11.34, -3.79], ["Rh", 9.45, -9.45, -3.79], ["Rh", 11.34, -7.56, -3.78], ["Rh", 13.23, -5.67, -3.79], ["Rh", 15.12, -3.79, -3.78], ["Rh", 7.54, -13.2, -1.89], ["Rh", 9.44, -11.34, -1.89], ["Rh", 11.34, -9.45, -1.89], ["Rh", 13.23, -7.56, -1.89], ["Rh", 15.12, -5.67, -1.89], ["Rh", 17.01, -3.78, -1.89], ["Rh", 7.55, -15.11, 0.0], ["Rh", 9.44, -13.22, 0.0], ["Rh", 11.34, -11.35, 0.0], ["Rh", 13.22, -9.45, 0.0], ["Rh", 15.11, -7.56, -0.01], ["Rh", 17.01, -5.68, 0.0], ["Rh", 13.23, -11.34, 1.89], ["Rh", 15.1, -9.44, 1.88], ["Rh", 17.01, -7.56, 1.89], ["Rh", 3.77, -7.57, -7.55], ["Rh", 5.69, -5.68, -7.58], ["Rh", 7.56, -3.77, -7.55], ["Rh", 5.67, -7.57, -5.68], ["Rh", 7.55, -5.65, -5.66], ["Rh", 9.45, -3.79, -5.68], ["Rh", 11.34, -1.89, -5.67], ["Rh", 13.23, 0.0, -5.66], ["Rh", 5.69, -9.47, -3.79], ["Rh", 7.56, -7.57, -3.79], ["Rh", 9.45, -5.68, -3.78], ["Rh", 11.32, -3.8, -3.79], ["Rh", 13.24, -1.89, -3.79], ["Rh", 5.66, -11.34, -1.89], ["Rh", 7.56, -9.45, -1.89], ["Rh", 9.45, -7.57, -1.89], ["Rh", 11.34, -5.67, -1.89], ["Rh", 13.24, -3.79, -1.9], ["Rh", 15.11, -1.88, -1.9], ["Rh", 7.56, -11.33, 0.0], ["Rh", 9.45, -9.46, 0.0], ["Rh", 11.34, -7.56, 0.0], ["Rh", 13.23, -5.67, 0.0], ["Rh", 15.12, -3.8, 0.01], ["Rh", 7.56, -13.23, 1.89], ["Rh", 9.44, -11.34, 1.89], ["Rh", 11.33, -9.44, 1.89], ["Rh", 13.22, -7.56, 1.89], ["Rh", 15.12, -5.67, 1.89], ["Rh", 17.01, -3.78, 1.89], ["Rh", 13.24, -9.44, 3.78], ["Rh", 15.13, -7.56, 3.76], ["Rh", 16.99, -5.68, 3.76], ["Rh", 3.78, -5.69, -5.68], ["Rh", 5.66, -3.78, -5.67], ["Rh", 7.57, -1.9, -5.7], ["Rh", 3.78, -7.55, -3.78], ["Rh", 5.68, -5.67, -3.78], ["Rh", 7.55, -3.77, -3.78], ["Rh", 9.45, -1.89, -3.78], ["Rh", 11.33, 0.0, -3.78], ["Rh", 13.23, 1.88, -3.78], ["Rh", 5.67, -7.56, -1.89], ["Rh", 7.58, -5.69, -1.9], ["Rh", 9.44, -3.78, -1.89], ["Rh", 11.35, -1.93, -1.91], ["Rh", 13.21, -0.02, -1.9], ["Rh", 5.67, -9.44, -0.01], ["Rh", 7.57, -7.57, 0.0], ["Rh", 9.45, -5.67, 0.0], ["Rh", 11.34, -3.78, 0.0], ["Rh", 13.23, -1.89, 0.0], ["Rh", 15.11, 0.0, 0.0], ["Rh", 5.67, -11.32, 1.88], ["Rh", 7.56, -9.45, 1.89], ["Rh", 9.46, -7.56, 1.89], ["Rh", 11.34, -5.67, 1.89], ["Rh", 13.23, -3.78, 1.89], ["Rh", 15.13, -1.91, 1.88], ["Rh", 7.56, -11.34, 3.78], ["Rh", 9.45, -9.45, 3.78], ["Rh", 11.34, -7.56, 3.78], ["Rh", 13.23, -5.67, 3.79], ["Rh", 15.11, -3.78, 3.78], ["Rh", 13.22, -7.56, 5.68], ["Rh", 15.1, -5.65, 5.68], ["Rh", 17.0, -3.78, 5.65], ["Rh", 15.11, 1.87, -5.66], ["Rh", 3.78, -3.79, -3.79], ["Rh", 5.68, -1.87, -3.77], ["Rh", 7.57, 0.01, -3.79], ["Rh", 3.77, -5.69, -1.92], ["Rh", 5.67, -3.77, -1.89], ["Rh", 7.57, -1.89, -1.9], ["Rh", 9.44, 0.01, -1.89], ["Rh", 11.34, 1.88, -1.9], ["Rh", 13.21, 3.78, -1.9], ["Rh", 3.78, -7.55, -0.01], ["Rh", 5.69, -5.67, 0.01], ["Rh", 7.56, -3.79, 0.0], ["Rh", 9.43, -1.89, 0.0], ["Rh", 11.31, 0.0, 0.03], ["Rh", 13.2, 1.87, 0.01], ["Rh", 5.67, -7.56, 1.88], ["Rh", 7.58, -5.68, 1.88], ["Rh", 9.45, -3.78, 1.89], ["Rh", 11.33, -1.9, 1.89], ["Rh", 13.2, -0.01, 1.89], ["Rh", 5.67, -9.45, 3.78], ["Rh", 7.55, -7.55, 3.75], ["Rh", 9.45, -5.67, 3.78], ["Rh", 11.34, -3.76, 3.77], ["Rh", 13.22, -1.89, 3.78], ["Rh", 15.11, -0.01, 3.78], ["Rh", 5.67, -11.33, 5.68], ["Rh", 7.56, -9.46, 5.68], ["Rh", 9.46, -7.56, 5.68], ["Rh", 11.34, -5.68, 5.69], ["Rh", 13.22, -3.78, 5.67], ["Rh", 15.11, -1.88, 5.67], ["Rh", 13.22, -5.68, 7.57], ["Rh", 15.14, -3.74, 7.55], ["Rh", 1.9, -3.78, -1.9], ["Rh", 5.65, -0.01, -1.88], ["Rh", 3.77, -3.77, -0.01], ["Rh", 5.6, -1.88, 0.0], ["Rh", 7.55, 0.0, 0.0], ["Rh", 9.44, 1.89, 0.0], ["Rh", 11.35, 3.76, 0.01], ["Rh", 3.77, -5.69, 1.9], ["Rh", 5.66, -3.77, 1.88], ["Rh", 7.55, -1.92, 1.91], ["Rh", 9.44, 0.01, 1.89], ["Rh", 3.79, -7.56, 3.78], ["Rh", 5.67, -5.67, 3.78], ["Rh", 7.56, -3.78, 3.78], ["Rh", 9.45, -1.89, 3.79], ["Rh", 11.33, 0.01, 3.78], ["Rh", 5.68, -7.56, 5.67], ["Rh", 7.56, -5.65, 5.65], ["Rh", 9.45, -3.79, 5.68], ["Rh", 11.34, -1.91, 5.69], ["Rh", 5.7, -9.46, 7.58], ["Rh", 7.56, -7.56, 7.57], ["Rh", 9.46, -5.68, 7.56], ["Rh", 1.95, -1.86, 0.01], ["Rh", 5.69, 1.9, 0.01], ["Rh", 1.89, -3.77, 1.88], ["Rh", 5.64, -0.02, 1.88], ["Rh", 3.77, -3.78, 3.77], ["Rh", 3.79, -5.69, 5.69], ["Rh", 3.78, -7.54, 7.57], ["Rh", 0.01, -0.01, 0.0], ["W", 15.11, -0.01, -3.79], ["W", 11.34, -7.54, 7.55], ["W", 3.77, -1.96, -1.94], ["W", 11.36, 1.89, 1.92], ["W", 3.78, 0.12, 0.0], ["W", 3.77, -1.95, 1.95]]}, "run_times": ["relaxations with the learned potential PET-MAD, and not DFT, 4 runs (208 atoms): 29 to 39 s each on 4 vCPUs (AMD EPYC).", "PBEsol relaxation, in VASP, 4 runs (208 atoms): 1,520 to 2,360 s each on 32 vCPUs (AMD EPYC, Intel Xeon).", "r²SCAN single point with optical matrix elements, in VASP, 6 runs (208 atoms): 2,583 to 4,475 s each on 32 vCPUs (AMD EPYC, Intel Xeon).", "PBEsol single point with optical matrix elements, in VASP, 6 runs (208 atoms): 1,540 to 8,243 s each on 32 vCPUs (AMD EPYC, Intel Xeon).", "LDA single point with optical matrix elements, in VASP, 6 runs (208 atoms): 1,987 to 4,480 s each on 32 vCPUs (AMD EPYC, Intel Xeon)."]}